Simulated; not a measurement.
{"formula": "SrAg2In2", "space_group": "I4/mmm", "property": "Bader charges", "method": {"name": "r²SCAN, with Bader's analysis of the density", "program": "our DFT code", "known_error": "In our tests on over 100 crystals, our DFT code's and VASP's mean charges of an element differed by 0.01 e in the median, and by about 0.3 e at most, in perchlorates, where our DFT code's match a calculation with all the electrons."}, "notes": ["A Bader charge is not an oxidation state: in a salt it's usually smaller, and in an alloy it also counts how the atoms share the space.", "Our own script averages the atoms' charges, and gives any maximum of the density on a bond between two like atoms of a non-metal or metalloid to those atoms.", "Electrons between the atoms, as in an electride, count as an atom's unless the density has a maximum there."], "caution": "The crystal's structure or ground state is in some doubt; see the notes after the results.", "structure": {"cell": {"a": 4.584, "c": 12.1}, "sites": [["Sr", "2a", 0, 0, 0], ["Ag", "4e", 0, 0, 0.3875], ["In", "4d", 0, 0.5, 0.25]], "relaxed_in": "r²SCAN", "starting_structure": "a calculated one from the Open Quantum Materials Database"}, "values": {"mean_charges_e": {"Sr": 1.43, "Ag": -0.73, "In": 0.01}, "mean_basin_volumes_Å3": {"Sr": 21.2, "Ag": 27.1, "In": 25.9}}, "ground_state": {"method": "r²SCAN", "program": "our DFT code", "energy_above_hull_meV_per_atom": 51, "magnetic_order": "none"}, "notes_on_the_results": {"notes": ["The remaining notes are on the crystal's structure and ground state.", "Another structure of this formula, one built by analogy with a form of SrAu₂In₂, in space group Pnma, lies 26 meV per atom below the crystal."]}, "run_times": {"this_property": ["Our DFT code, r²SCAN single point with Bader charges (5 atoms, 864 k-points): 17 s on 4 vCPUs (AMD EPYC)."]}}